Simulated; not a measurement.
{"series": "In through openings in monolayer 1T-PtS₂", "what_changes": "the opening", "about": "These values are gathered from the members' own records, and the series may have further members that aren't given here. A pair of members is compared in the methods that have both. The methods disagree on it if two put it in opposite orders, each by more than any stated margin, and it's otherwise too close to tell if one is within that margin. Signs are counted likewise. A percentage is null where the mean size is within the margin. Agreement between methods doesn't show that they're right.", "quantities": [{"quantity": "the barrier for one neutral atom to pass through, from where it lands on the upper face (0 where it falls into the opening; a low one can hide a deep trap, as it leaves out the energy to get away), in eV", "methods_and_checks": ["Plane-wave PAW DFT in our DFT code, on a neutral, free-standing sheet. r²SCAN+rVV10 (in TaS₂ and NbS₂, rev-vdW-DF2) relaxed the minima and paths, which the learned potential PET-MAD-S 1.6 proposed, and the other functionals are single points at its structures. The barriers are unchecked, as we found no measured one for a metal's passage through a known opening. Against related measurements, mostly on supported sheets or bulk crystals, r²SCAN+rVV10 missed two of our marks. Taking a top under the free atom's energy plus 0.3 eV as passable, it gave 4 of 5 reported outcomes (3 of them inferred with DFT's help), but not the only one that was blocked, Au at bilayer silica. For K on graphene it gave a binding 46% (0.46 eV) stronger, and a height just over 7% lower, than those on graphite, against marks of 25% and 7%. It met our marks on 6 bond lengths in graphene's holes (1.2% off on average; 4 are EXAFS fits of N-doped carbon powders) and on adatoms' sites and magnetism (5 of 6 right, but not Co's site). The search can miss a lower path or minimum. A second one, with other random starts and twice the effort, moved 5 of 58 random cases' barriers by over 0.1 eV: one down by 0.4 eV (53%), and four up by 8 to 14%. Another learned potential led DFT to a barrier over 0.1 eV lower in 2 of 27 (by 4 to 5%), and to such a deeper minimum in 1 of 28 (by 7% of its binding). Cells about twice as large moved 10 barriers by 0.05 eV on average (1.5% of their mean, but 45% of the smallest), and their binding energies by up to 7%, though the cases that depend most on the k-mesh weren't among them. In 4 cases VASP, on the same structures, differed by up to 0.02 eV in the barrier (at most 8%) and up to 0.13 eV in the binding energy (29% of that one)."], "members": [{"member": "one S vacancy in the upper face", "r²SCAN+rVV10": 2.19, "HSE06+rVV10": 2.27, "rev-vdW-DF2": 2.32, "RPBE": 2.55}, {"member": "two S vacancies, one in each face and as close as they can be", "r²SCAN+rVV10": 1.43, "HSE06+rVV10": 1.38, "rev-vdW-DF2": 1.71, "RPBE": 1.91}]}, {"quantity": "the atom's binding energy in the deepest minimum that was found at the opening with the sheet's atoms in their places, from the free atom (positive where it binds), in eV", "methods_and_checks": ["Plane-wave PAW DFT in our DFT code, on a neutral, free-standing sheet. r²SCAN+rVV10 (in TaS₂ and NbS₂, rev-vdW-DF2) relaxed the minima and paths, which the learned potential PET-MAD-S 1.6 proposed, and the other functionals are single points at its structures. The barriers are unchecked, as we found no measured one for a metal's passage through a known opening. Against related measurements, mostly on supported sheets or bulk crystals, r²SCAN+rVV10 missed two of our marks. Taking a top under the free atom's energy plus 0.3 eV as passable, it gave 4 of 5 reported outcomes (3 of them inferred with DFT's help), but not the only one that was blocked, Au at bilayer silica. For K on graphene it gave a binding 46% (0.46 eV) stronger, and a height just over 7% lower, than those on graphite, against marks of 25% and 7%. It met our marks on 6 bond lengths in graphene's holes (1.2% off on average; 4 are EXAFS fits of N-doped carbon powders) and on adatoms' sites and magnetism (5 of 6 right, but not Co's site). The search can miss a lower path or minimum. A second one, with other random starts and twice the effort, moved 5 of 58 random cases' barriers by over 0.1 eV: one down by 0.4 eV (53%), and four up by 8 to 14%. Another learned potential led DFT to a barrier over 0.1 eV lower in 2 of 27 (by 4 to 5%), and to such a deeper minimum in 1 of 28 (by 7% of its binding). Cells about twice as large moved 10 barriers by 0.05 eV on average (1.5% of their mean, but 45% of the smallest), and their binding energies by up to 7%, though the cases that depend most on the k-mesh weren't among them. In 4 cases VASP, on the same structures, differed by up to 0.02 eV in the barrier (at most 8%) and up to 0.13 eV in the binding energy (29% of that one)."], "members": [{"member": "no defect", "r²SCAN+rVV10": 2.02, "HSE06+rVV10": 1.96, "rev-vdW-DF2": 1.59, "RPBE": 0.97}, {"member": "one S vacancy in the upper face", "r²SCAN+rVV10": 2.87, "HSE06+rVV10": 2.98, "rev-vdW-DF2": 2.64, "RPBE": 1.96}, {"member": "two S vacancies, one in each face and as close as they can be", "r²SCAN+rVV10": 3.17, "HSE06+rVV10": 3.31, "rev-vdW-DF2": 2.94, "RPBE": 2.27}], "agreement": {"margin": 0.1, "all methods": {"on_each_member's_sign": {"agree": 3, "disagree": 0}, "on_each_pair's_order": {"agree": 3, "disagree": 0}}, "HSE06+rVV10 against r²SCAN+rVV10": {"on_each_member's_sign": {"agree": 3, "disagree": 0}, "on_each_pair's_order": {"agree": 3, "disagree": 0}, "mean_difference": 0.0633, "mean_absolute_difference_as_percent_of_the_mean_size": 3.8, "mean_absolute_difference_in_changes_between_members_as_percent_of_their_mean_size": 17.4}, "rev-vdW-DF2 against r²SCAN+rVV10": {"on_each_member's_sign": {"agree": 3, "disagree": 0}, "on_each_pair's_order": {"agree": 3, "disagree": 0}, "mean_difference": -0.297, "mean_absolute_difference_as_percent_of_the_mean_size": 11.0, "mean_absolute_difference_in_changes_between_members_as_percent_of_their_mean_size": 17.4}, "RPBE against r²SCAN+rVV10": {"on_each_member's_sign": {"agree": 3, "disagree": 0}, "on_each_pair's_order": {"agree": 3, "disagree": 0}, "mean_difference": -0.953, "mean_absolute_difference_as_percent_of_the_mean_size": 35.5, "mean_absolute_difference_in_changes_between_members_as_percent_of_their_mean_size": 13.0}}}]}